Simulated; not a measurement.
{"formula": "InTa3O9", "space_group": "P2_1/m", "property": "band gap", "method": {"name": "HSE06, without phonons or spin–orbit coupling, but for the values that name the coupling", "program": "dft"}, "notes": ["The change that spin–orbit coupling makes to the gap is from HSE06 made self-consistent with it.", "Coordinates of k are in the reciprocal axes of the conventional cell."], "caution": "The crystal's structure or ground state is in some doubt; see the notes after the results.", "values": {"band_gap_eV": 4.5, "gap_type": "indirect", "valence_top_at": "Γ", "conduction_bottom_at": "zone-boundary point k = (0.5, 0, −0.5)", "least_direct_gap_eV": 4.57, "least_direct_gap_at": "zone-boundary point k = (0.5, 0, −0.5)", "band_gap_with_spin_orbit_eV": 4.49, "least_direct_gap_with_spin_orbit_eV": 4.56}, "structure": {"cell": {"a": 5.126, "b": 7.393, "c": 8.279, "beta": 91.99}, "sites": [["In", "2e", 0.0268, 0.25, 0.4411], ["Ta", "2a", 0, 0, 0], ["Ta", "4f", 0.474, 0.0078, 0.6964], ["O", "2e", 0.1083, 0.25, 0.9766], ["O", "2e", 0.3244, 0.25, 0.6502], ["O", "2e", 0.3955, 0.25, 0.3177], ["O", "4f", 0.15, 0.5691, 0.7854], ["O", "4f", 0.2552, 0.5527, 0.4718], ["O", "4f", 0.3287, 0.5601, 0.1204]], "relaxed_in": "r²SCAN", "starting_structure": "a calculated one from the Materials Project"}, "ground_state": {"method": "r²SCAN", "program": "dft", "energy_above_hull_meV_per_atom": 55, "band_gap_eV": 3.49, "band_gap_with_spin_orbit_eV": 3.48, "magnetic_order": "none"}, "notes_on_the_results": {"notes": ["The remaining notes are on the crystal's structure and ground state.", "Learned potentials relaxed some other structures of this formula and put them higher, and DFT didn't calculate them, so one may still be lower."], "on_the_method": {"known_error": "In our tests on 35 oxides of early transition metals to which it gave over 4 eV, HSE06's gap was always wider than the measured one, mostly an edge of absorption, by 1.0 eV on average."}}, "run_times": {"this_property": ["HSE06 single point with band energies (26 atoms, 24 k-points, bands at 5 k-points): 44 s on 16 vCPUs (AMD EPYC).", "HSE06 single point (26 atoms, 18 k-points): 19 s on 16 vCPUs (AMD EPYC).", "HSE06+SOC single point (26 atoms, 18 k-points): 92 s on 16 vCPUs (AMD EPYC).", "Together these used 41 vCPU-minutes."]}}